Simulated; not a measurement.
{"material": "A free film of monoclinic (P2₁/c) Hf0.5Zr0.5O2 with (001) faces, 6 layers of cations thick, in a 2×1 cell, at its crystal's own lattice, bare, doped with 1 × (1 Ba for Hf and 1 O vacancy) in the cell", "series": ["A free film of Hf0.5Zr0.5O2, 6 layers of cations thick, with 4 in each, at its crystal's own lattice, doped with 1 × (1 Ba for Hf and 1 O vacancy) in the cell. What changes is the phase and its face.", "A free film of monoclinic (P2₁/c) Hf0.5Zr0.5O2 with (001) faces, 6 layers of cations thick, in a 2×1 cell, at its crystal's own lattice, bare, doped with 1 × (a dopant's neutral group) in the cell. What changes is the dopant.", "A free film of a compound in the phase monoclinic (P2₁/c) with (001) faces, 6 layers of cations thick, in a 2×1 cell, at its crystal's own lattice, bare, doped with 1 × (1 Ba for the host's cation and 1 O vacancy) in the cell. What changes is the compound."], "method": "Plane-wave PAW DFT in VASP 6.6.1, with static nuclei and a 600 eV cutoff, on a neutral periodic film of Zr12Hf11BaO47 with 14 Å of vacuum and a dipole correction. It was cut from the crystal's r²SCAN+rVV10 structure (indexed on a cell of 5.109, 5.208 and 5.269 Å at 90.0°, 99.2° and 90.0°), with a face of 10.217 × 5.208 Å at 90.0°. Hf and Zr fill alternate planes, which cross the film. Energies are on a 1×2 k-mesh that is shifted off Γ. Levels are on a 1×2 one with Γ, which can miss a band's edge, and so are HSE06's energies, as differences from r²SCAN+rVV10's. One-shot HSE06 is HSE06's energy and levels on r²SCAN+rVV10's orbitals, without self-consistency. There is no vibrational energy, substrate or electrode. The cell has 24 cation sites, 4 in each layer, so the dopants aren't dilute. At each depth the learned potential PET-MAD, with an electrostatic term of ours, searched their sites and surroundings, from the undoped film's r²SCAN+rVV10 structure. The dopants stay in the named layers of cations, or for an anion beside them, and anything that only balances their charge may lie about a layer further. The middle is only 2 layers under a face's, so it isn't the bulk. It is both central layers, which dopants may share, so the sign of the vacuum's step there can depend on which the search took. A dopant may also take a Zr's place, and that Zr then takes a nearby Hf's in its layer. r²SCAN+rVV10 relaxed the lowest few, with every atom free and steps from PET-MAD, and the other functionals' values are single points on the lowest that keeps the phase, or failing that the lowest. For the solution energy the undoped film takes up 1 cation of rock-salt BaO and gives off 1 cation of monoclinic HfO2. By our own mark, a doped film keeps its phase if the bonds of the half of its cations that lie furthest from the dopants are, as vectors, within 0.16 Å of the undoped film's on average.", "known_errors": ["r²SCAN+rVV10's segregation energies, against 4 estimated from annealed surfaces (Y in ZrO2 and Al2O3, Ca in MgO and Mg in Al2O3): 143% off on average (our mark is 50%), and 3 are too large in size; 4 of 4 have the right sign. This missed our marks. Their trends across dopants, and the solution energies, are unchecked.", "The crystals' ionisation energies in HSE06, one-shot or self-consistent, against 9 from photoemission on oxides and GaN: 7% off on average (our mark is 10%), and 3 are too large in size; the changes between them are 71% off (mark 50%), and 24 of 27 go the right way. This missed our marks.", "A search with twice the effort, from another seed, found a lower form, by over 0.05 eV a cell, in 3 of 35 of the dopants' depths that keep their phase. The largest gain was 1.05 eV a cell, or 70% of their mean solution energy.", "In PBEsol, Quantum ESPRESSO's energies for each area differ from VASP's by 1.1% on average, in 82 of our bare films.", "On average over the 306 of our bare Hf0.5Zr0.5O2 films that had both, one-shot HSE06 differs from self-consistent HSE06 by 0.2% in the energy for each area, +0.05 eV (+0.6%) in the ionisation energy and +0.13 eV (+2.4%) in the gap.", "A dopant's own empty level may be further off. One-shot gaps are wider than self-consistent ones by 10% in TiO2, 32% in CeO2, and within 5% of them in our other compounds that had both.", "A doped film often has several nearly tied forms, and which is lowest can change the vacuum's step by 1 eV, or as much as its whole size."], "doubts": ["Some of these results are doubtful; see the notes after them."], "thickness_at_the_crystal's_density_nm": 1.56, "segregation_energy_eV_per_Ba": {"about": "The film's energy with the dopants there, over that with them in its middle.", "in the top layer": {"r²SCAN+rVV10": -3.324, "r²SCAN": -3.302, "PBEsol": -3.147, "LDA": -3.368, "one-shot HSE06": -3.353, "methods_agree_on_the_sign": "yes"}, "in the second layer": {"r²SCAN+rVV10": -1.023, "r²SCAN": -1.09, "PBEsol": -1.15, "LDA": -1.168, "one-shot HSE06": -1.283, "methods_agree_on_the_sign": "yes"}}, "about_the_edges": "Against the vacuum beside each face. The film's own edges are its last filled and first empty levels, wherever in the film they lie.", "the_undoped_film's_own_edges_eV": {"r²SCAN+rVV10": {"top": {"ionisation_energy": 7.33, "electron_affinity": 3.25}, "bottom": {"ionisation_energy": 7.81, "electron_affinity": 3.73}, "gap": 4.08}, "one-shot HSE06": {"top": {"ionisation_energy": 8.1, "electron_affinity": 2.8}, "bottom": {"ionisation_energy": 8.58, "electron_affinity": 3.28}, "gap": 5.3}}, "about_the_sites": "Coordinations are Hoppe's effective ones, with their weighted bond lengths, and charges are Bader's. A vacancy's place is the undoped film's O site that is left over when the others are paired with the doped film's anions. Those often move so that two or more sites share the vacancy, and another of them, a few Å away, could then as well have been given.", "with_the_dopants": {"in the top layer": {"search": "PET-MAD relaxed 583 starts, of which 0 left the phase, and r²SCAN+rVV10 relaxed 3. Of PET-MAD's starts, 11 came from the forms that like dopants or hosts take. The others ended +0.29 and +0.41 eV from this one.", "r²SCAN+rVV10_change_in_the_bonds_far_from_them_A": 0.02, "that_change_in_each_layer_from_the_top_A": [0.73, 0.18, 0.06, 0.03, 0.02, 0.01], "solution_energy_eV_per_Ba": {"r²SCAN+rVV10": -1.821, "r²SCAN": -1.702, "PBEsol": -1.791, "LDA": -2.14, "one-shot HSE06": -1.68, "methods_agree_on_the_sign": "yes"}, "change_from_the_undoped_film_in_the_top's_vacuum_over_the_bottom's_eV": {"r²SCAN": -1.79, "PBEsol": -1.72, "LDA": -1.72}, "the_film's_own_edges_eV": {"r²SCAN+rVV10": {"top": {"ionisation_energy": 5.69, "electron_affinity": 1.99}, "bottom": {"ionisation_energy": 7.94, "electron_affinity": 4.24}, "gap": 3.7}, "one-shot HSE06": {"top": {"ionisation_energy": 6.45, "electron_affinity": 1.79}, "bottom": {"ionisation_energy": 8.71, "electron_affinity": 4.04}, "gap": 4.66}}, "r²SCAN+rVV10_sites": [{"what": "Ba", "depth_under_the_top_layer_A": -0.49, "coordination": 4.2, "bond_A": 2.597, "bader_charge_e": 1.6}, {"what": "O vacancy", "depth_under_the_top_layer_A": -1.03, "distances_to_those_before_A": [2.54]}]}, "in the second layer": {"search": "PET-MAD relaxed 748 starts, of which 6 left the phase, and r²SCAN+rVV10 relaxed 4. Of PET-MAD's starts, 26 came from the forms that like dopants or hosts take. The others ended +0.08, +0.10 and +0.15 eV from this one.", "r²SCAN+rVV10_change_in_the_bonds_far_from_them_A": 0.02, "that_change_in_each_layer_from_the_top_A": [0.84, 0.6, 0.13, 0.04, 0.01, 0.01], "solution_energy_eV_per_Ba": {"r²SCAN+rVV10": 0.48, "r²SCAN": 0.509, "PBEsol": 0.207, "LDA": 0.059, "one-shot HSE06": 0.391, "methods_agree_on_the_sign": "yes"}, "change_from_the_undoped_film_in_the_top's_vacuum_over_the_bottom's_eV": {"r²SCAN+rVV10": 0.07, "r²SCAN": 0.08, "PBEsol": 0.05, "LDA": 0.06}, "the_film's_own_edges_eV": {"r²SCAN+rVV10": {"top": {"ionisation_energy": 7.63, "electron_affinity": 3.38}, "bottom": {"ionisation_energy": 8.03, "electron_affinity": 3.78}, "gap": 4.25}, "one-shot HSE06": {"top": {"ionisation_energy": 8.4, "electron_affinity": 2.89}, "bottom": {"ionisation_energy": 8.8, "electron_affinity": 3.29}, "gap": 5.5}}, "r²SCAN+rVV10_sites": [{"what": "Ba", "depth_under_the_top_layer_A": 2.31, "coordination": 7.2, "bond_A": 2.629, "bader_charge_e": 1.59}, {"what": "O vacancy", "depth_under_the_top_layer_A": 2.05, "distances_to_those_before_A": [1.51]}]}, "in the middle": {"search": "PET-MAD relaxed 743 starts, of which 230 left the phase, and r²SCAN+rVV10 relaxed 4. Of PET-MAD's starts, 19 came from the forms that like dopants or hosts take. The others ended +0.00 (out of the phase), +0.10 and +0.29 eV from this one.", "r²SCAN+rVV10_change_in_the_bonds_far_from_them_A": 0.14, "that_change_in_each_layer_from_the_top_A": [0.06, 0.09, 0.27, 0.78, 0.54, 0.29], "solution_energy_eV_per_Ba": {"r²SCAN+rVV10": 1.503, "r²SCAN": 1.599, "PBEsol": 1.356, "LDA": 1.228, "one-shot HSE06": 1.673, "methods_agree_on_the_sign": "yes"}, "change_from_the_undoped_film_in_the_top's_vacuum_over_the_bottom's_eV": {"r²SCAN+rVV10": 0.6, "r²SCAN": 0.6, "PBEsol": 0.56, "LDA": 0.56}, "the_film's_own_edges_eV": {"r²SCAN+rVV10": {"top": {"ionisation_energy": 7.35, "electron_affinity": 3.83}, "bottom": {"ionisation_energy": 7.23, "electron_affinity": 3.7}, "gap": 3.53}, "one-shot HSE06": {"top": {"ionisation_energy": 8.12, "electron_affinity": 3.38}, "bottom": {"ionisation_energy": 8.0, "electron_affinity": 3.26}, "gap": 4.74}}, "r²SCAN+rVV10_sites": [{"what": "Ba", "depth_under_the_top_layer_A": 8.04, "coordination": 6.9, "bond_A": 2.577, "bader_charge_e": 1.55}, {"what": "O vacancy", "depth_under_the_top_layer_A": 9.05, "distances_to_those_before_A": [2.4]}]}}, "r²SCAN+rVV10_structure_with_the_dopants_in_the_top_layer": {"cell_A": [[10.217, 0.0, 0.0], [0.0, 5.208, 0.0], [0.0, 0.0, 29.3]], "fractional_positions": {"O": "0.7144 0.6881 0.7619; 0.6163 0.1620 0.7520; 0.9614 0.1942 0.7479; 0.4197 0.5912 0.7203; 0.9223 0.7117 0.7002; 0.2211 0.2455 0.6841; 0.7458 0.2663 0.6780; 0.1897 0.7449 0.6766; 0.6878 0.7764 0.6723; 0.5003 0.2911 0.6601; 0.9947 0.3067 0.6499; 0.4614 0.8162 0.6194; 0.9659 0.8185 0.6125; 0.2781 0.2577 0.5965; 0.7755 0.2685 0.5903; 0.2312 0.7448 0.5865; 0.7304 0.7574 0.5828; 0.5429 0.1971 0.5658; 0.0523 0.1817 0.5643; 0.5068 0.6913 0.5253; 0.0069 0.6833 0.5242; 0.3188 0.2448 0.5058; 0.8191 0.2475 0.5027; 0.2736 0.7572 0.4967; 0.7762 0.7578 0.4932; 0.0893 0.3101 0.4761; 0.5866 0.3062 0.4761; 0.5582 0.7996 0.4328; 0.0527 0.8072 0.4322; 0.3605 0.2522 0.4164; 0.8597 0.2594 0.4147; 0.3174 0.7427 0.4080; 0.8196 0.7546 0.4025; 0.1245 0.2056 0.3879; 0.6235 0.2248 0.3863; 0.1244 0.7374 0.3372; 0.6209 0.7807 0.3342; 0.8927 0.2599 0.3292; 0.3772 0.1825 0.3279; 0.3807 0.6921 0.3232; 0.8766 0.7651 0.3118; 0.1630 0.2882 0.2954; 0.6571 0.3368 0.2933; 0.1069 0.7886 0.2465; 0.3941 0.8471 0.2421; 0.6741 0.8335 0.2404; 0.9042 0.2848 0.2381", "Ba": "0.3725 0.0368 0.7413", "Zr": "0.7937 0.9860 0.7307; 0.0575 0.4422 0.7082; 0.3414 0.5311 0.6472; 0.8366 0.5609 0.6370; 0.3844 0.9581 0.5539; 0.8897 0.9647 0.5499; 0.4274 0.5443 0.4628; 0.9303 0.5406 0.4606; 0.4712 0.9558 0.3731; 0.9758 0.9623 0.3702; 0.0121 0.5163 0.2771; 0.5376 0.6528 0.2730", "Hf": "0.6094 0.4872 0.7176; 0.1313 0.0281 0.6287; 0.6240 0.0581 0.6263; 0.1683 0.4582 0.5388; 0.6682 0.4611 0.5361; 0.2099 0.0416 0.4489; 0.7119 0.0505 0.4468; 0.2569 0.4444 0.3588; 0.7446 0.4804 0.3568; 0.2513 0.9342 0.2844; 0.7886 0.0701 0.2740"}}, "notes_on_the_results": {"doubts": ["With the host's own atoms put back, the film with the dopants in the top layer relaxes in PET-MAD to 0.45 eV over the undoped film, so its values probably include a lasting rearrangement of the host.", "With the host's own atoms put back, the film with the dopants in the second layer relaxes in PET-MAD to 0.72 eV over the undoped film, so its values probably include a lasting rearrangement of the host.", "PET-MAD hasn't shown that the film with the dopants in the middle returns to its phase with the host's own atoms put back, so its values may include a lasting rearrangement of the host."]}, "run_times": ["a crystal's r²SCAN+rVV10 relaxation in VASP, with steps from PET-MAD, 7 runs (12 to 24 atoms): 246 to 776 s each on 16 vCPUs (AMD EPYC, Intel Xeon).", "a search of the faces with the learned potential PET-MAD, 4 runs (36 to 72 atoms): 219 to 600 s each on 16 vCPUs (AMD EPYC, Intel Xeon).", "a film's r²SCAN+rVV10 relaxation in VASP, with steps from PET-MAD, 15 runs (36 to 72 atoms): 461 to 1,586 s each on 16 vCPUs (AMD EPYC, Intel Xeon).", "a search of the dopants' sites with the learned potential PET-MAD, 12 runs (71 atoms): 250 to 1,173 s each on 32 vCPUs (AMD EPYC, Intel Xeon).", "a search of the dopants' sites with the learned potential PET-MAD, 13 runs (71 atoms): 21 to 162 s each on 8 vCPUs (AMD EPYC, Intel Xeon).", "a film's single points in VASP, in r²SCAN+rVV10, r²SCAN, PBEsol and the LDA, with Bader's charges by critic2, 4 runs (71 to 72 atoms): 1,494 to 2,801 s each on 16 vCPUs (AMD EPYC, Intel Xeon).", "a film's one-shot HSE06 single point in VASP, after one in r²SCAN+rVV10, 4 runs (71 to 72 atoms): 607 to 1,703 s each on 16 vCPUs (AMD EPYC, Intel Xeon).", "a crystal's single points in VASP, in r²SCAN+rVV10, r²SCAN, PBEsol and the LDA, with Bader's charges by critic2, 2 runs (2 to 24 atoms): 71 to 379 s each on 8 vCPUs (AMD EPYC).", "a crystal's one-shot HSE06 single point in VASP, after one in r²SCAN+rVV10 (24 atoms): 148 s on 16 vCPUs (AMD EPYC).", "a crystal's r²SCAN+rVV10 relaxation in VASP, with steps from PET-MAD (2 atoms): 98 s on 8 vCPUs (AMD EPYC).", "a crystal's one-shot HSE06 single point in VASP, after one in r²SCAN+rVV10, 2 runs (2 to 12 atoms): 39 to 135 s each on 8 vCPUs (AMD EPYC).", "a crystal's single points in VASP, in r²SCAN+rVV10, r²SCAN, PBEsol and the LDA, with Bader's charges by critic2 (12 atoms): 176 s on 16 vCPUs (AMD EPYC)."]}